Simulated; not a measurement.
{"formula": "BaYAgSe3", "space_group": "Cmcm", "property": "point defect", "of": {"defect": "Ag on Ba's site"}, "method": {"name": "DD-RSH-CAM supercell at one k-point, with the atoms held where r²SCAN+rVV10 left them after a search in PBEsol, and corrected for its size", "program": "VASP 6.6.1, with our DFT code for the band gap and the permittivities, and pydefect 0.10.1 for the correction", "known_error": "This sort of defect wasn't checked systematically, but donors' levels deeper than 0.1 eV were 0.4 eV from measured ones on average, and anion vacancies' 0.2 eV."}, "notes": ["Charges from +1 to −3 were calculated, in a supercell of 48 atoms whose images lie 9.5 Å apart. There, at one mean-value k-point, away from Γ, VASP relaxed 13 defect structures with PBEsol, and then, with r²SCAN+rVV10, the best at each charge that the defect held. A relaxation stops, often at its first step in the second functional, once it is predicted to gain under 4 meV more in the first or 8 meV in the second, and that gain is counted. One that runs out of steps may have up to 50 meV left. The size correction (after Kumagai and Oba) uses a static permittivity of 12.8 to 16.5 by axis.", "Where Ag has a partly filled d or f shell, its levels are less sure, since its structures and spins are r²SCAN's, and a hybrid too can misplace such a shell.", "Only the nearest neighbours are listed, so longer bonds may be left out.", "A shallow level's depth isn't the hybrid's own, since the model takes its mass and permittivity from the study in r²SCAN.", "The remaining notes are on the crystal's structure and ground state.", "r²SCAN+rVV10 puts Cu's and Ag's filled d levels too high, so such a compound's gap is typically 0.6 to 1.1 eV too narrow, and can close."], "caution": "Some of these results are doubtful; see the notes after them.", "structure": {"cell": {"a": 4.253, "b": 14.098, "c": 10.678}, "sites": [["Ag", "4c", 0, 0.4682, 0.25], ["Ba", "4c", 0, 0.7503, 0.25], ["Y", "4a", 0, 0, 0], ["Se", "4c", 0, 0.0787, 0.25], ["Se", "8f", 0, 0.3629, 0.0494]], "relaxed_in": "r²SCAN+rVV10", "starting_structure": "a measured one from the Crystallography Open Database"}, "values": {"host_band_gap_eV": 2.39, "stable_charges": [0, -1], "transition_levels": [{"charges": "0/-1", "above_valence_band_eV": 0.03, "below_conduction_band_eV": 2.36, "kind": "shallow acceptor"}]}, "ground_state": {"method": "r²SCAN+rVV10", "program": "our DFT code", "energy_above_hull_meV_per_atom": 0, "magnetic_order": "none"}, "notes_on_the_results": {"notes": ["VASP then ran DD-RSH-CAM on two of the defect's structures and on the perfect cell, with the atoms held. Those are the states that were stable in r²SCAN or might become so, and the hybrid hasn't tested any other charge. The valence-band top is the perfect cell's highest level, moved by r²SCAN's step from its k-point to the true top, and the gap of 2.4 eV is DD-RSH-CAM's by our DFT code. DD-RSH-CAM's share of exact exchange falls from 100% at short range to 15% at long range, which is the inverse of the crystal's electronic permittivity, and is half way between at 0.4 Å.", "As the Fermi level rises through the gap, the defect's charge goes from 0 to −1. (0/−1) is shallow: no deeper state of its hole was found, and a hydrogen-like model with a calculated band mass of 0.52 free-electron masses binds it by roughly 0.031 eV. No positive state was found to be stable in the gap.", "Counting from the valence-band top, the study from r²SCAN+rVV10's energies, in HSE06's gap of 2.1 eV, has (0/−1) shallow, about 0.031 eV from the valence-band top by a hydrogen-like model.", "At a charge of −1, it has 4 Se at 2.68 to 3.59 Å and 1 Ag at 3.03 Å, where Ba had 8 Se at 3.22 to 3.57 Å and 2 Ag at 3.74 Å (of which 1 Ag is now 4.32 Å away and 4 Se are now 3.96 to 4.23 Å away), and lies 1.0 Å off the site.", "In DD-RSH-CAM some of the charge is in a band at a charge of 0, so that state is left out.", "These further numbers aren't settled. A state at a charge of 0 isn't counted, since some of the charge is in a band. If it is counted, then by DD-RSH-CAM's own states, at 0 and −1, (0/−1) lies 0.16 eV above the valence-band top. The energy of so spread a hole depends on the cell. At its one k-point, the perfect crystal's highest filled level lies 0.24 eV below the valence-band top, and the hole gains up to 0.25 eV by exchange with itself."]}, "run_times": {"this_property": ["Our DFT code, r²SCAN DFPT permittivity and Born charges with their ground state (12 atoms, 81 k-points, further k-points of its own for the field's response): 58 s on 16 vCPUs (AMD EPYC).", "Our DFT code, RPA@r²SCAN dielectric matrix at one q-point with its ground state (12 atoms, 3 k-points, 1,335 empty bands, 150 eV screening cutoff): 35 s on 16 vCPUs (AMD EPYC).", "Our DFT code, DD-RSH-CAM single point (12 atoms, 48 k-points): 3.0 min on 16 vCPUs (AMD EPYC).", "Our DFT code, r²SCAN single point, 2 runs (12 atoms): 15 s (48 k-points) and 25 s (144 k-points) on 4 vCPUs (AMD EPYC).", "Our DFT code, r²SCAN single point with band energies (12 atoms, 48 k-points, bands at 52 k-points): 10 s on 16 vCPUs (AMD EPYC).", "Our DFT code, r²SCAN single point with band energies, 2 runs (12 atoms): 11 s (48 k-points, bands at 8 k-points) and 13 s (81 k-points, bands at 4 k-points) on 4 vCPUs (AMD EPYC).", "Our DFT code, HSE06 single point (12 atoms, 48 k-points): 1.8 min on 16 vCPUs (AMD EPYC).", "Our DFT code, r²SCAN DFPT Γ-point phonons, permittivity and Born charges with their ground state (12 atoms, 81 k-points, further k-points of its own for the field's response): 76 s on 16 vCPUs (AMD EPYC).", "pydefect, finite-size charge corrections, 15 runs: 2 to 3 s each on 4 vCPUs, summing to 35 s.", "Its runs, timed or not, include those on the perfect crystal, and the semilocal search for the defect's structures."]}}